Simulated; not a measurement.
{"material": "amorphous Sc₀.₈Zn₀.₂O₁.₄ on GaN", "family": "amorphous insulators on GaN and silicon carbide", "design": {"channel": "GaN", "host": "Sc", "guest": "Zn", "share": 0.2, "nitrogen": 0}, "what": "one periodic stack of amorphous Sc₀.₈Zn₀.₂O₁.₄ and GaN(0001), with two interfaces", "formula": "Ga120Sc40Zn10H18N120O79", "method": "Quenched from the melt with the learned potential PET-MAD, and partly relaxed in r²SCAN with the channel's inner planes held. The barriers use this stack's line-up, HSE06 edges for the channel, and dielectric-dependent PBE0 edges for the vibrating glass. The channel is two mirrored halves, whose backs are capped with hydrogen and face each other across a gap.", "check_against_measurements": {"summary": "Barriers for holes were compared with 18 photoemission values from three groups, mostly of simple oxides on GaN. A change of insulator within one group's values was 0.63 eV off, against 1.03 eV for predicting no change, but among the metal oxides alone it was hardly better than predicting no change. Barriers for electrons failed the same check (1.6 eV off, no better than no change), and oxynitrides, the interface's own dipole and the other properties are unchecked.", "properties": {"barrier for holes": {"bar": "missed, with an error in a change of 0.63 eV, where 0.5 was allowed and predicting no change gives 1.03", "least_change_taken_as_resolved": "0.65 eV"}}, "failed": {"barrier for electrons": "an error in a change of 1.63 eV, against a bar of 0.50 and 1.60 for predicting no change"}}, "known_limit": "Against 12 measured cases on GaN and SiC, ten of this method's conduction edges were within about 0.8 eV, as often high as low. MgO's was about 3 eV too low, and that of an oxide of Al and Ti 1.5 eV too high. So a change in the barrier for electrons between insulators was no better than predicting none.", "caveats": ["By our own rule, a cell is partly crystallised if its cations' strongest Bragg peak is over half a perfect crystal's. Glassy ones have 0.15 to 0.4 of it, and some lie between.", "The hybrid's gaps of these glasses can miss those of real films by about 2 eV either way. Silica's is 9.9 eV against a measured 8.9 (Afanas'ev and Stesmans, 2000), and MgO's barriers on GaN are 2.3 eV for holes and 0.1 for electrons, against a measured 1.2 and 2.8 (Supardan and colleagues, 2019)."], "quench_ps": 13.8, "partly_crystallised": false, "strongest_bragg_peak_of_the_cations": 0.459, "barriers_ev": {"electrons": 1.295, "holes": 1.006}, "r2scan_gap_at_one_k_point_ev": 2.427, "largest_force_left_ev_angstrom": 0.068, "structure_from_learned_potential": {"lattice_angstrom": [[9.567, 5.524, 0.0], [-9.567, 5.524, 0.0], [0.0, 0.0, 46.899]], "sites_fractional": [["Ga", 0.9961, 0.4978, 0.5989], ["Ga", 0.1633, 0.8317, 0.598], ["Ga", 0.9968, 0.9982, 0.5984], ["Ga", 0.1622, 0.3294, 0.5985], ["Ga", 0.3307, 0.6647, 0.5981], ["Ga", 0.3294, 0.1648, 0.5979], ["Ga", 0.4964, 0.4969, 0.5971], ["Ga", 0.6645, 0.8345, 0.5974], ["Ga", 0.4957, 0.998, 0.5981], ["Ga", 0.665, 0.3325, 0.5985], ["Ga", 0.8292, 0.6638, 0.5977], ["Ga", 0.8302, 0.1653, 0.5987], ["N", 0.1632, 0.6637, 0.585], ["N", 0.3304, 0.9986, 0.5845], ["N", 0.1631, 0.1647, 0.5845], ["N", 0.329, 0.4968, 0.5848], ["N", 0.4951, 0.8318, 0.5842], ["N", 0.4989, 0.3316, 0.5844], ["N", 0.6627, 0.6659, 0.5845], ["N", 0.8315, 0.0006, 0.5845], ["N", 0.6636, 0.1649, 0.5851], ["N", 0.8312, 0.4977, 0.5845], ["N", 0.9965, 0.8316, 0.5846], ["N", 0.9967, 0.3309, 0.5849], ["Ga", 0.1661, 0.6661, 0.5432], ["Ga", 0.3331, 0.9999, 0.5429], ["Ga", 0.1662, 0.1665, 0.5429], ["Ga", 0.3326, 0.4995, 0.543], ["Ga", 0.4992, 0.8332, 0.5428], ["Ga", 0.5001, 0.3329, 0.5428], ["Ga", 0.6663, 0.6667, 0.5428], ["Ga", 0.8335, 0.0004, 0.543], ["Ga", 0.6664, 0.1665, 0.5432], ["Ga", 0.8334, 0.4997, 0.5429], ["Ga", 0.9997, 0.8333, 0.543], ["Ga", 0.9996, 0.333, 0.5432], ["N", 0.0, 0.5, 0.5292], ["N", 0.1667, 0.8333, 0.5292], ["N", 0.0, 0.0, 0.5292], ["N", 0.1667, 0.3333, 0.5292], ["N", 0.3333, 0.6667, 0.5292], ["N", 0.3333, 0.1667, 0.5292], ["N", 0.5, 0.5, 0.5292], ["N", 0.6667, 0.8333, 0.5292], ["N", 0.5, 0.0, 0.5292], ["N", 0.6667, 0.3333, 0.5292], ["N", 0.8333, 0.6667, 0.5292], ["N", 0.8333, 0.1667, 0.5292], ["Ga", 0.0, 0.5, 0.4875], ["Ga", 0.1667, 0.8333, 0.4875], ["Ga", 0.0, 0.0, 0.4875], ["Ga", 0.1667, 0.3333, 0.4875], ["Ga", 0.3333, 0.6667, 0.4875], ["Ga", 0.3333, 0.1667, 0.4875], ["Ga", 0.5, 0.5, 0.4875], ["Ga", 0.6667, 0.8333, 0.4875], ["Ga", 0.5, 0.0, 0.4875], ["Ga", 0.6667, 0.3333, 0.4875], ["Ga", 0.8333, 0.6667, 0.4875], ["Ga", 0.8333, 0.1667, 0.4875], ["N", 0.1667, 0.6667, 0.4738], ["N", 0.3333, 1.0, 0.4738], ["N", 0.1667, 0.1667, 0.4738], ["N", 0.3333, 0.5, 0.4738], ["N", 0.5, 0.8333, 0.4738], ["N", 0.5, 0.3333, 0.4738], ["N", 0.6667, 0.6667, 0.4738], ["N", 0.8333, 1.0, 0.4738], ["N", 0.6667, 0.1667, 0.4738], ["N", 0.8333, 0.5, 0.4738], ["N", 0.0, 0.8333, 0.4738], ["N", 1.0, 0.3333, 0.4738], ["Ga", 0.1667, 0.6667, 0.4321], ["Ga", 0.3333, 1.0, 0.4321], ["Ga", 0.1667, 0.1667, 0.4321], ["Ga", 0.3333, 0.5, 0.4321], ["Ga", 0.5, 0.8333, 0.4321], ["Ga", 0.5, 0.3333, 0.4321], ["Ga", 0.6667, 0.6667, 0.4321], ["Ga", 0.8333, 1.0, 0.4321], ["Ga", 0.6667, 0.1667, 0.4321], ["Ga", 0.8333, 0.5, 0.4321], ["Ga", 0.0, 0.8333, 0.4321], ["Ga", 1.0, 0.3333, 0.4321], ["N", 0.0, 0.5, 0.4185], ["N", 0.1667, 0.8333, 0.4185], ["N", 0.0, 0.0, 0.4185], ["N", 0.1667, 0.3333, 0.4185], ["N", 0.3333, 0.6667, 0.4185], ["N", 0.3333, 0.1667, 0.4185], ["N", 0.5, 0.5, 0.4185], ["N", 0.6667, 0.8333, 0.4185], ["N", 0.5, 0.0, 0.4185], ["N", 0.6667, 0.3333, 0.4185], ["N", 0.8333, 0.6667, 0.4185], ["N", 0.8333, 0.1667, 0.4185], ["Ga", 0.0, 0.5, 0.3767], ["Ga", 0.1667, 0.8333, 0.3767], ["Ga", 0.0, 0.0, 0.3767], ["Ga", 0.1667, 0.3333, 0.3767], ["Ga", 0.3333, 0.6667, 0.3767], ["Ga", 0.3333, 0.1667, 0.3767], ["Ga", 0.5, 0.5, 0.3767], ["Ga", 0.6667, 0.8333, 0.3767], ["Ga", 0.5, 0.0, 0.3767], ["Ga", 0.6667, 0.3333, 0.3767], ["Ga", 0.8333, 0.6667, 0.3767], ["Ga", 0.8333, 0.1667, 0.3767], ["N", 0.1667, 0.6667, 0.3631], ["N", 0.3333, 1.0, 0.3631], ["N", 0.1667, 0.1667, 0.3631], ["N", 0.3333, 0.5, 0.3631], ["N", 0.5, 0.8333, 0.3631], ["N", 0.5, 0.3333, 0.3631], ["N", 0.6667, 0.6667, 0.3631], ["N", 0.8333, 1.0, 0.3631], ["N", 0.6667, 0.1667, 0.3631], ["N", 0.8333, 0.5, 0.3631], ["N", 0.0, 0.8333, 0.3631], ["N", 1.0, 0.3333, 0.3631], ["H", 0.3333, 1.0, 0.3413], ["H", 0.1667, 0.1667, 0.3413], ["H", 0.3333, 0.5, 0.3413], ["H", 0.5, 0.8333, 0.3413], ["H", 0.6667, 0.6667, 0.3413], ["H", 0.6667, 0.1667, 0.3413], ["H", 0.8333, 0.5, 0.3413], ["H", 0.0, 0.8333, 0.3413], ["H", 1.0, 0.3333, 0.3413], ["Ga", 0.9971, 0.4991, 0.0017], ["Ga", 0.1632, 0.8318, 0.9987], ["Ga", 0.0001, 0.9995, 0.999], ["Ga", 0.165, 0.332, 0.0004], ["Ga", 0.3306, 0.6674, 0.0004], ["Ga", 0.3286, 0.1647, 0.0005], ["Ga", 0.4983, 0.5023, 0.001], ["Ga", 0.6636, 0.8322, 0.9996], ["Ga", 0.4988, 0.0012, 1.0], ["Ga", 0.666, 0.3331, 0.0015], ["Ga", 0.8322, 0.6677, 0.9994], ["Ga", 0.8302, 0.1654, 0.0007], ["N", 0.1648, 0.6668, 0.0138], ["N", 0.3303, 0.9983, 0.0131], ["N", 0.1628, 0.1655, 0.014], ["N", 0.3305, 0.5003, 0.0138], ["N", 0.498, 0.8332, 0.0136], ["N", 0.4978, 0.3335, 0.0137], ["N", 0.666, 0.6677, 0.0137], ["N", 0.8319, 0.9985, 0.013], ["N", 0.6651, 0.1663, 0.0144], ["N", 0.831, 0.5012, 0.0142], ["N", 0.9981, 0.8334, 0.0133], ["N", 0.9978, 0.3316, 0.0141], ["Ga", 0.1668, 0.6672, 0.0554], ["Ga", 0.3328, 0.9995, 0.055], ["Ga", 0.1659, 0.1662, 0.0554], ["Ga", 0.3329, 0.5001, 0.0555], ["Ga", 0.5001, 0.8334, 0.0552], ["Ga", 0.4996, 0.3332, 0.0554], ["Ga", 0.6672, 0.6672, 0.0553], ["Ga", 0.8335, 0.9995, 0.0549], ["Ga", 0.6665, 0.1664, 0.0557], ["Ga", 0.8331, 0.5006, 0.0556], ["Ga", 1.0, 0.8335, 0.0549], ["Ga", 0.9999, 0.333, 0.0556], ["N", 0.0, 0.5, 0.069], ["N", 0.1667, 0.8333, 0.069], ["N", 0.0, 0.0, 0.069], ["N", 0.1667, 0.3333, 0.069], ["N", 0.3333, 0.6667, 0.069], ["N", 0.3333, 0.1667, 0.069], ["N", 0.5, 0.5, 0.069], ["N", 0.6667, 0.8333, 0.069], ["N", 0.5, 0.0, 0.069], ["N", 0.6667, 0.3333, 0.069], ["N", 0.8333, 0.6667, 0.069], ["N", 0.8333, 0.1667, 0.069], ["Ga", 0.0, 0.5, 0.1108], ["Ga", 0.1667, 0.8333, 0.1108], ["Ga", 0.0, 0.0, 0.1108], ["Ga", 0.1667, 0.3333, 0.1108], ["Ga", 0.3333, 0.6667, 0.1108], ["Ga", 0.3333, 0.1667, 0.1108], ["Ga", 0.5, 0.5, 0.1108], ["Ga", 0.6667, 0.8333, 0.1108], ["Ga", 0.5, 0.0, 0.1108], ["Ga", 0.6667, 0.3333, 0.1108], ["Ga", 0.8333, 0.6667, 0.1108], ["Ga", 0.8333, 0.1667, 0.1108], ["N", 0.1667, 0.6667, 0.1244], ["N", 0.3333, 1.0, 0.1244], ["N", 0.1667, 0.1667, 0.1244], ["N", 0.3333, 0.5, 0.1244], ["N", 0.5, 0.8333, 0.1244], ["N", 0.5, 0.3333, 0.1244], ["N", 0.6667, 0.6667, 0.1244], ["N", 0.8333, 1.0, 0.1244], ["N", 0.6667, 0.1667, 0.1244], ["N", 0.8333, 0.5, 0.1244], ["N", 0.0, 0.8333, 0.1244], ["N", 1.0, 0.3333, 0.1244], ["Ga", 0.1667, 0.6667, 0.1661], ["Ga", 0.3333, 1.0, 0.1661], ["Ga", 0.1667, 0.1667, 0.1661], ["Ga", 0.3333, 0.5, 0.1661], ["Ga", 0.5, 0.8333, 0.1661], ["Ga", 0.5, 0.3333, 0.1661], ["Ga", 0.6667, 0.6667, 0.1661], ["Ga", 0.8333, 1.0, 0.1661], ["Ga", 0.6667, 0.1667, 0.1661], ["Ga", 0.8333, 0.5, 0.1661], ["Ga", 0.0, 0.8333, 0.1661], ["Ga", 1.0, 0.3333, 0.1661], ["N", 0.0, 0.5, 0.1798], ["N", 0.1667, 0.8333, 0.1798], ["N", 0.0, 0.0, 0.1798], ["N", 0.1667, 0.3333, 0.1798], ["N", 0.3333, 0.6667, 0.1798], ["N", 0.3333, 0.1667, 0.1798], ["N", 0.5, 0.5, 0.1798], ["N", 0.6667, 0.8333, 0.1798], ["N", 0.5, 0.0, 0.1798], ["N", 0.6667, 0.3333, 0.1798], ["N", 0.8333, 0.6667, 0.1798], ["N", 0.8333, 0.1667, 0.1798], ["Ga", 0.0, 0.5, 0.2215], ["Ga", 0.1667, 0.8333, 0.2215], ["Ga", 0.0, 0.0, 0.2215], ["Ga", 0.1667, 0.3333, 0.2215], ["Ga", 0.3333, 0.6667, 0.2215], ["Ga", 0.3333, 0.1667, 0.2215], ["Ga", 0.5, 0.5, 0.2215], ["Ga", 0.6667, 0.8333, 0.2215], ["Ga", 0.5, 0.0, 0.2215], ["Ga", 0.6667, 0.3333, 0.2215], ["Ga", 0.8333, 0.6667, 0.2215], ["Ga", 0.8333, 0.1667, 0.2215], ["N", 0.1667, 0.6667, 0.2352], ["N", 0.3333, 1.0, 0.2352], ["N", 0.1667, 0.1667, 0.2352], ["N", 0.3333, 0.5, 0.2352], ["N", 0.5, 0.8333, 0.2352], ["N", 0.5, 0.3333, 0.2352], ["N", 0.6667, 0.6667, 0.2352], ["N", 0.8333, 1.0, 0.2352], ["N", 0.6667, 0.1667, 0.2352], ["N", 0.8333, 0.5, 0.2352], ["N", 0.0, 0.8333, 0.2352], ["N", 1.0, 0.3333, 0.2352], ["H", 0.3333, 1.0, 0.2569], ["H", 0.1667, 0.1667, 0.2569], ["H", 0.3333, 0.5, 0.2569], ["H", 0.5, 0.8333, 0.2569], ["H", 0.6667, 0.6667, 0.2569], ["H", 0.6667, 0.1667, 0.2569], ["H", 0.8333, 0.5, 0.2569], ["H", 0.0, 0.8333, 0.2569], ["H", 1.0, 0.3333, 0.2569], ["O", 0.9996, 0.201, 0.7416], ["O", 0.9893, 0.993, 0.6378], ["Sc", 0.6534, 0.9935, 0.6608], ["O", 0.7007, 0.3809, 0.8528], ["Sc", 0.7005, 0.2037, 0.841], ["Sc", 0.4218, 0.5678, 0.8695], ["O", 0.6701, 0.0012, 0.9152], ["O", 0.8125, 0.3097, 0.7463], ["O", 0.1995, 0.5081, 0.7414], ["O", 0.4904, 0.9984, 0.6385], ["Sc", 0.8285, 0.1656, 0.7187], ["Sc", 0.0137, 0.8346, 0.9312], ["O", 0.347, 0.9982, 0.6877], ["Sc", 0.1741, 0.1619, 0.9323], ["Sc", 0.3064, 0.8268, 0.6611], ["O", 0.3425, 0.3472, 0.9158], ["Sc", 0.8836, 0.0718, 0.8195], ["Zn", 0.9372, 0.1649, 0.8768], ["O", 0.5998, 0.282, 0.7992], ["Sc", 0.4849, 0.8421, 0.9365], ["Zn", 0.9955, 0.351, 0.7658], ["Zn", 0.186, 0.0183, 0.6914], ["Sc", 0.3324, 0.3255, 0.6617], ["O", 0.0215, 0.6711, 0.7491], ["O", 0.4961, 0.5103, 0.9613], ["Sc", 0.1134, 0.1597, 0.7757], ["O", 0.7963, 0.7449, 0.7376], ["O", 0.6484, 0.8463, 0.6361], ["O", 0.5933, 0.4315, 0.7435], ["Sc", 0.2414, 0.232, 0.8405], ["Sc", 0.988, 0.1409, 0.6621], ["O", 0.164, 0.3368, 0.9605], ["O", 0.2692, 0.1819, 0.8008], ["Sc", 0.6648, 0.6702, 0.9335], ["O", 0.5019, 0.3279, 0.6829], ["O", 0.1422, 0.8117, 0.96], ["O", 0.2019, 0.6592, 0.6864], ["Sc", 0.0865, 0.424, 0.829], ["Zn", 0.9848, 0.8206, 0.6516], ["O", 0.396, 0.882, 0.9037], ["O", 0.8426, 0.344, 0.9153], ["Sc", 0.6611, 0.1659, 0.9353], ["O", 0.3275, 0.6712, 0.96], ["Sc", 0.6918, 0.8074, 0.7103], ["O", 0.9912, 0.4749, 0.6384], ["O", 0.7961, 0.4848, 0.6916], ["O", 0.8105, 0.0083, 0.6906], ["O", 0.7805, 0.6138, 0.7938], ["O", 0.4994, 0.1528, 0.7435], ["O", 0.545, 0.5025, 0.8558], ["O", 0.7434, 0.1313, 0.804], ["O", 0.4893, 0.4569, 0.793], ["O", 0.3658, 0.1993, 0.8659], ["O", 0.1612, 0.177, 0.6873], ["Sc", 0.1911, 0.6617, 0.7636], ["Sc", 0.3251, 0.5011, 0.9362], ["Sc", 0.3605, 0.0419, 0.891], ["O", 0.824, 0.1622, 0.6394], ["Zn", 0.9063, 0.5613, 0.7812], ["O", 0.6642, 0.3305, 0.9616], ["Sc", 0.1798, 0.3245, 0.7196], ["O", 0.0197, 0.839, 0.6926], ["Sc", 0.5562, 0.358, 0.8803], ["O", 0.6711, 0.3358, 0.6386], ["O", 0.829, 0.1651, 0.9608], ["O", 0.3451, 0.755, 0.7936], ["O", 0.8263, 0.6628, 0.9597], ["O", 0.9952, 0.1681, 0.9153], ["Sc", 0.6675, 0.514, 0.6614], ["O", 0.5207, 0.0648, 0.8596], ["O", 0.159, 0.8283, 0.6372], ["Sc", 0.8267, 0.4994, 0.9369], ["O", 0.0065, 0.0013, 0.9589], ["O", 0.1731, 0.0015, 0.9111], ["O", 0.8328, 0.833, 0.9164], ["O", 0.6686, 0.1684, 0.6912], ["Sc", 0.623, 0.3246, 0.715], ["Zn", 0.8415, 0.8081, 0.7794], ["Sc", 0.6036, 0.5953, 0.7633], ["O", 0.5213, 0.692, 0.7374], ["Sc", 0.476, 0.9891, 0.7185], ["O", 0.5166, 0.0072, 0.961], ["O", 0.0387, 0.1222, 0.8485], ["O", 0.1573, 0.3215, 0.6388], ["Sc", 0.4336, 0.2775, 0.7718], ["O", 0.3345, 0.1783, 0.6368], ["O", 0.0416, 0.2624, 0.7999], ["Sc", 0.8323, 0.9928, 0.9363], ["O", 0.6418, 0.6622, 0.6827], ["O", 0.8236, 0.6562, 0.6368], ["O", 0.1406, 0.6069, 0.8517], ["Zn", 0.5115, 0.6715, 0.6533], ["O", 0.6593, 0.8291, 0.9597], ["O", 0.2543, 0.4241, 0.847], ["Sc", 0.6339, 0.4637, 0.82], ["O", 0.039, 0.5082, 0.7923], ["Sc", 0.491, 0.3343, 0.9423], ["Sc", 0.9127, 0.6753, 0.7163], ["Zn", 0.1489, 0.656, 0.9423], ["O", 0.9823, 0.3109, 0.6868], ["O", 0.7594, 0.0507, 0.8561], ["O", 0.6519, 0.7784, 0.7872], ["Zn", 0.3124, 0.7215, 0.8325], ["O", 0.4709, 0.7495, 0.8533], ["O", 0.6469, 0.0084, 0.7445], ["O", 0.1497, 0.4986, 0.9143], ["O", 0.3229, 0.1823, 0.9618], ["Sc", 0.6603, 0.1816, 0.772], ["O", 0.3291, 0.6605, 0.6382], ["O", 0.3543, 0.8089, 0.7391], ["Zn", 0.4821, 0.163, 0.657], ["O", 0.9865, 0.4898, 0.9624], ["O", 0.2708, 0.2572, 0.746], ["O", 0.9909, 0.6459, 0.9121], ["Sc", 0.569, 0.9296, 0.8752], ["O", 0.3026, 0.4723, 0.6881], ["O", 0.486, 0.6579, 0.9122], ["O", 0.4915, 0.4931, 0.6372], ["O", 0.9339, 0.3334, 0.8573], ["O", 0.6543, 0.491, 0.916], ["O", 0.9579, 0.9856, 0.7915], ["Sc", 0.0173, 0.5111, 0.885], ["Sc", 0.9944, 0.3299, 0.9388], ["Sc", 0.831, 0.3397, 0.663], ["O", 0.5024, 0.8446, 0.6888], ["Sc", 0.5256, 0.8267, 0.7695], ["O", 0.5161, 0.2013, 0.9131], ["Sc", 0.3477, 0.6532, 0.7122], ["Sc", 0.156, 0.4931, 0.6616]]}, "structure_after_r2scan": {"lattice_angstrom": [[9.567, 5.524, 0.0], [-9.567, 5.524, 0.0], [0.0, 0.0, 46.899]], "sites_fractional": [["Ga", 0.0001, 0.4999, 0.5989], ["Ga", 0.1673, 0.8338, 0.5979], ["Ga", 0.0004, 0.0005, 0.5983], ["Ga", 0.1665, 0.3319, 0.5987], ["Ga", 0.3344, 0.6671, 0.598], ["Ga", 0.333, 0.1667, 0.5984], ["Ga", 0.5003, 0.499, 0.5974], ["Ga", 0.6678, 0.8364, 0.5974], ["Ga", 0.4999, 0.0004, 0.5982], ["Ga", 0.6688, 0.3346, 0.5987], ["Ga", 0.8332, 0.6662, 0.5976], ["Ga", 0.8342, 0.1675, 0.5988], ["N", 0.1666, 0.6657, 0.5849], ["N", 0.3343, 0.001, 0.5846], ["N", 0.1671, 0.1669, 0.5846], ["N", 0.3328, 0.4991, 0.5848], ["N", 0.4987, 0.8341, 0.5841], ["N", 0.5022, 0.3335, 0.5845], ["N", 0.6663, 0.6678, 0.5845], ["N", 0.8349, 0.0025, 0.5845], ["N", 0.6676, 0.1671, 0.5851], ["N", 0.8348, 0.4998, 0.5845], ["N", 0.0004, 0.834, 0.5845], ["N", 0.0006, 0.333, 0.585], ["Ga", 0.1664, 0.6663, 0.5432], ["Ga", 0.3336, 0.0003, 0.5431], ["Ga", 0.1668, 0.1668, 0.5431], ["Ga", 0.3329, 0.4997, 0.543], ["Ga", 0.4996, 0.8335, 0.5428], ["Ga", 0.5005, 0.3332, 0.543], ["Ga", 0.6667, 0.6669, 0.5429], ["Ga", 0.8338, 0.0007, 0.543], ["Ga", 0.6669, 0.1668, 0.5433], ["Ga", 0.8336, 0.4998, 0.543], ["Ga", 0.0001, 0.8336, 0.543], ["Ga", 0.0001, 0.3332, 0.5433], ["N", 0.0, 0.5, 0.5292], ["N", 0.1667, 0.8333, 0.5292], ["N", 0.0, 0.0, 0.5292], ["N", 0.1667, 0.3333, 0.5292], ["N", 0.3333, 0.6667, 0.5292], ["N", 0.3333, 0.1667, 0.5292], ["N", 0.5, 0.5, 0.5292], ["N", 0.6667, 0.8333, 0.5292], ["N", 0.5, 0.0, 0.5292], ["N", 0.6667, 0.3333, 0.5292], ["N", 0.8333, 0.6667, 0.5292], ["N", 0.8333, 0.1667, 0.5292], ["Ga", 0.0, 0.5, 0.4875], ["Ga", 0.1667, 0.8333, 0.4875], ["Ga", 0.0, 0.0, 0.4875], ["Ga", 0.1667, 0.3333, 0.4875], ["Ga", 0.3333, 0.6667, 0.4875], ["Ga", 0.3333, 0.1667, 0.4875], ["Ga", 0.5, 0.5, 0.4875], ["Ga", 0.6667, 0.8333, 0.4875], ["Ga", 0.5, 0.0, 0.4875], ["Ga", 0.6667, 0.3333, 0.4875], ["Ga", 0.8333, 0.6667, 0.4875], ["Ga", 0.8333, 0.1667, 0.4875], ["N", 0.1667, 0.6667, 0.4738], ["N", 0.3333, 1.0, 0.4738], ["N", 0.1667, 0.1667, 0.4738], ["N", 0.3333, 0.5, 0.4738], ["N", 0.5, 0.8333, 0.4738], ["N", 0.5, 0.3333, 0.4738], ["N", 0.6667, 0.6667, 0.4738], ["N", 0.8333, 1.0, 0.4738], ["N", 0.6667, 0.1667, 0.4738], ["N", 0.8333, 0.5, 0.4738], ["N", 0.0, 0.8333, 0.4738], ["N", 1.0, 0.3333, 0.4738], ["Ga", 0.1667, 0.6667, 0.4321], ["Ga", 0.3333, 1.0, 0.4321], ["Ga", 0.1667, 0.1667, 0.4321], ["Ga", 0.3333, 0.5, 0.4321], ["Ga", 0.5, 0.8333, 0.4321], ["Ga", 0.5, 0.3333, 0.4321], ["Ga", 0.6667, 0.6667, 0.4321], ["Ga", 0.8333, 1.0, 0.4321], ["Ga", 0.6667, 0.1667, 0.4321], ["Ga", 0.8333, 0.5, 0.4321], ["Ga", 0.0, 0.8333, 0.4321], ["Ga", 1.0, 0.3333, 0.4321], ["N", 0.0, 0.5, 0.4185], ["N", 0.1667, 0.8333, 0.4185], ["N", 0.0, 0.0, 0.4185], ["N", 0.1667, 0.3333, 0.4185], ["N", 0.3333, 0.6667, 0.4185], ["N", 0.3333, 0.1667, 0.4185], ["N", 0.5, 0.5, 0.4185], ["N", 0.6667, 0.8333, 0.4185], ["N", 0.5, 0.0, 0.4185], ["N", 0.6667, 0.3333, 0.4185], ["N", 0.8333, 0.6667, 0.4185], ["N", 0.8333, 0.1667, 0.4185], ["Ga", 0.0, 0.5, 0.3767], ["Ga", 0.1667, 0.8333, 0.3767], ["Ga", 0.0, 0.0, 0.3767], ["Ga", 0.1667, 0.3333, 0.3767], ["Ga", 0.3333, 0.6667, 0.3767], ["Ga", 0.3333, 0.1667, 0.3767], ["Ga", 0.5, 0.5, 0.3767], ["Ga", 0.6667, 0.8333, 0.3767], ["Ga", 0.5, 0.0, 0.3767], ["Ga", 0.6667, 0.3333, 0.3767], ["Ga", 0.8333, 0.6667, 0.3767], ["Ga", 0.8333, 0.1667, 0.3767], ["N", 0.1667, 0.6667, 0.3631], ["N", 0.3333, 1.0, 0.3631], ["N", 0.1667, 0.1667, 0.3631], ["N", 0.3333, 0.5, 0.3631], ["N", 0.5, 0.8333, 0.3631], ["N", 0.5, 0.3333, 0.3631], ["N", 0.6667, 0.6667, 0.3631], ["N", 0.8333, 1.0, 0.3631], ["N", 0.6667, 0.1667, 0.3631], ["N", 0.8333, 0.5, 0.3631], ["N", 0.0, 0.8333, 0.3631], ["N", 1.0, 0.3333, 0.3631], ["H", 0.3333, 1.0, 0.3413], ["H", 0.1667, 0.1667, 0.3413], ["H", 0.3333, 0.5, 0.3413], ["H", 0.5, 0.8333, 0.3413], ["H", 0.6667, 0.6667, 0.3413], ["H", 0.6667, 0.1667, 0.3413], ["H", 0.8333, 0.5, 0.3413], ["H", 0.0, 0.8333, 0.3413], ["H", 1.0, 0.3333, 0.3413], ["Ga", 0.9992, 0.4994, 0.0016], ["Ga", 0.1652, 0.8319, 0.9987], ["Ga", 0.0023, 0.9998, 0.999], ["Ga", 0.1669, 0.3326, 0.0003], ["Ga", 0.3327, 0.6678, 0.0001], ["Ga", 0.3309, 0.1656, 0.0006], ["Ga", 0.5006, 0.5026, 0.0008], ["Ga", 0.6657, 0.8325, 0.9994], ["Ga", 0.5007, 0.0011, 0.9997], ["Ga", 0.6679, 0.3332, 0.0014], ["Ga", 0.8343, 0.6679, 0.9994], ["Ga", 0.8324, 0.1658, 0.0005], ["N", 0.167, 0.6669, 0.0138], ["N", 0.3326, 0.9987, 0.013], ["N", 0.1649, 0.1662, 0.014], ["N", 0.3328, 0.501, 0.0136], ["N", 0.5001, 0.8334, 0.0134], ["N", 0.5002, 0.3342, 0.0137], ["N", 0.6681, 0.6681, 0.0136], ["N", 0.8339, 0.9988, 0.0128], ["N", 0.667, 0.1665, 0.0142], ["N", 0.8331, 0.5015, 0.0141], ["N", 0.0002, 0.8337, 0.0133], ["N", 0.9998, 0.332, 0.014], ["Ga", 0.1671, 0.6673, 0.0553], ["Ga", 0.3331, 0.9994, 0.0549], ["Ga", 0.166, 0.1663, 0.0554], ["Ga", 0.3331, 0.5002, 0.0553], ["Ga", 0.5002, 0.8334, 0.0551], ["Ga", 0.4999, 0.3335, 0.0554], ["Ga", 0.6674, 0.6673, 0.0552], ["Ga", 0.8337, 0.9996, 0.0548], ["Ga", 0.6667, 0.1664, 0.0555], ["Ga", 0.8333, 0.5007, 0.0555], ["Ga", 0.0002, 0.8335, 0.0549], ["Ga", 0.0, 0.333, 0.0554], ["N", 0.0, 0.5, 0.069], ["N", 0.1667, 0.8333, 0.069], ["N", 0.0, 0.0, 0.069], ["N", 0.1667, 0.3333, 0.069], ["N", 0.3333, 0.6667, 0.069], ["N", 0.3333, 0.1667, 0.069], ["N", 0.5, 0.5, 0.069], ["N", 0.6667, 0.8333, 0.069], ["N", 0.5, 0.0, 0.069], ["N", 0.6667, 0.3333, 0.069], ["N", 0.8333, 0.6667, 0.069], ["N", 0.8333, 0.1667, 0.069], ["Ga", 0.0, 0.5, 0.1108], ["Ga", 0.1667, 0.8333, 0.1108], ["Ga", 0.0, 0.0, 0.1108], ["Ga", 0.1667, 0.3333, 0.1108], ["Ga", 0.3333, 0.6667, 0.1108], ["Ga", 0.3333, 0.1667, 0.1108], ["Ga", 0.5, 0.5, 0.1108], ["Ga", 0.6667, 0.8333, 0.1108], ["Ga", 0.5, 0.0, 0.1108], ["Ga", 0.6667, 0.3333, 0.1108], ["Ga", 0.8333, 0.6667, 0.1108], ["Ga", 0.8333, 0.1667, 0.1108], ["N", 0.1667, 0.6667, 0.1244], ["N", 0.3333, 1.0, 0.1244], ["N", 0.1667, 0.1667, 0.1244], ["N", 0.3333, 0.5, 0.1244], ["N", 0.5, 0.8333, 0.1244], ["N", 0.5, 0.3333, 0.1244], ["N", 0.6667, 0.6667, 0.1244], ["N", 0.8333, 1.0, 0.1244], ["N", 0.6667, 0.1667, 0.1244], ["N", 0.8333, 0.5, 0.1244], ["N", 0.0, 0.8333, 0.1244], ["N", 1.0, 0.3333, 0.1244], ["Ga", 0.1667, 0.6667, 0.1661], ["Ga", 0.3333, 1.0, 0.1661], ["Ga", 0.1667, 0.1667, 0.1661], ["Ga", 0.3333, 0.5, 0.1661], ["Ga", 0.5, 0.8333, 0.1661], ["Ga", 0.5, 0.3333, 0.1661], ["Ga", 0.6667, 0.6667, 0.1661], ["Ga", 0.8333, 1.0, 0.1661], ["Ga", 0.6667, 0.1667, 0.1661], ["Ga", 0.8333, 0.5, 0.1661], ["Ga", 0.0, 0.8333, 0.1661], ["Ga", 1.0, 0.3333, 0.1661], ["N", 0.0, 0.5, 0.1798], ["N", 0.1667, 0.8333, 0.1798], ["N", 0.0, 0.0, 0.1798], ["N", 0.1667, 0.3333, 0.1798], ["N", 0.3333, 0.6667, 0.1798], ["N", 0.3333, 0.1667, 0.1798], ["N", 0.5, 0.5, 0.1798], ["N", 0.6667, 0.8333, 0.1798], ["N", 0.5, 0.0, 0.1798], ["N", 0.6667, 0.3333, 0.1798], ["N", 0.8333, 0.6667, 0.1798], ["N", 0.8333, 0.1667, 0.1798], ["Ga", 0.0, 0.5, 0.2215], ["Ga", 0.1667, 0.8333, 0.2215], ["Ga", 0.0, 0.0, 0.2215], ["Ga", 0.1667, 0.3333, 0.2215], ["Ga", 0.3333, 0.6667, 0.2215], ["Ga", 0.3333, 0.1667, 0.2215], ["Ga", 0.5, 0.5, 0.2215], ["Ga", 0.6667, 0.8333, 0.2215], ["Ga", 0.5, 0.0, 0.2215], ["Ga", 0.6667, 0.3333, 0.2215], ["Ga", 0.8333, 0.6667, 0.2215], ["Ga", 0.8333, 0.1667, 0.2215], ["N", 0.1667, 0.6667, 0.2352], ["N", 0.3333, 1.0, 0.2352], ["N", 0.1667, 0.1667, 0.2352], ["N", 0.3333, 0.5, 0.2352], ["N", 0.5, 0.8333, 0.2352], ["N", 0.5, 0.3333, 0.2352], ["N", 0.6667, 0.6667, 0.2352], ["N", 0.8333, 1.0, 0.2352], ["N", 0.6667, 0.1667, 0.2352], ["N", 0.8333, 0.5, 0.2352], ["N", 0.0, 0.8333, 0.2352], ["N", 1.0, 0.3333, 0.2352], ["H", 0.3333, 1.0, 0.2569], ["H", 0.1667, 0.1667, 0.2569], ["H", 0.3333, 0.5, 0.2569], ["H", 0.5, 0.8333, 0.2569], ["H", 0.6667, 0.6667, 0.2569], ["H", 0.6667, 0.1667, 0.2569], ["H", 0.8333, 0.5, 0.2569], ["H", 0.0, 0.8333, 0.2569], ["H", 1.0, 0.3333, 0.2569], ["O", 0.012, 0.2108, 0.7414], ["O", 0.997, 0.9991, 0.6377], ["Sc", 0.6628, 0.999, 0.6608], ["O", 0.7205, 0.3911, 0.8525], ["Sc", 0.7228, 0.214, 0.8417], ["Sc", 0.4367, 0.5749, 0.8691], ["O", 0.6749, 0.0007, 0.9153], ["O", 0.8254, 0.3208, 0.7455], ["O", 0.21, 0.5182, 0.7412], ["O", 0.4995, 0.0038, 0.6385], ["Sc", 0.8401, 0.1738, 0.7186], ["Sc", 0.019, 0.835, 0.931], ["O", 0.359, 0.0071, 0.6876], ["Sc", 0.1776, 0.1618, 0.9327], ["Sc", 0.3158, 0.8337, 0.6611], ["O", 0.3438, 0.345, 0.9163], ["Sc", 0.8988, 0.0812, 0.819], ["Zn", 0.9534, 0.169, 0.8764], ["O", 0.6137, 0.2944, 0.7983], ["Sc", 0.4888, 0.8412, 0.9359], ["Zn", 0.0092, 0.3625, 0.7653], ["Zn", 0.1971, 0.0262, 0.691], ["Sc", 0.3433, 0.3319, 0.662], ["O", 0.0352, 0.6845, 0.7495], ["O", 0.4999, 0.5103, 0.9612], ["Sc", 0.1295, 0.1715, 0.7754], ["O", 0.8088, 0.7539, 0.7372], ["O", 0.6547, 0.8504, 0.636], ["O", 0.6081, 0.444, 0.7431], ["Sc", 0.2606, 0.2434, 0.84], ["Sc", 0.998, 0.1475, 0.6623], ["O", 0.1668, 0.3376, 0.9605], ["O", 0.2847, 0.1912, 0.8003], ["Sc", 0.6688, 0.669, 0.9335], ["O", 0.5138, 0.336, 0.683], ["O", 0.1451, 0.8099, 0.9601], ["O", 0.2127, 0.6673, 0.6865], ["Sc", 0.1022, 0.4325, 0.8289], ["Zn", 0.9936, 0.8266, 0.6516], ["O", 0.4034, 0.8848, 0.9029], ["O", 0.8461, 0.3443, 0.9151], ["Sc", 0.6651, 0.1657, 0.9354], ["O", 0.3318, 0.6717, 0.9598], ["Sc", 0.7034, 0.8159, 0.7103], ["O", 0.9998, 0.4801, 0.6383], ["O", 0.8075, 0.4934, 0.6914], ["O", 0.8209, 0.0163, 0.6905], ["O", 0.7938, 0.6256, 0.7934], ["O", 0.5132, 0.1634, 0.7435], ["O", 0.5552, 0.5022, 0.8558], ["O", 0.7613, 0.1452, 0.8041], ["O", 0.5036, 0.4677, 0.793], ["O", 0.3779, 0.2025, 0.8657], ["O", 0.1716, 0.1852, 0.6874], ["Sc", 0.2039, 0.6728, 0.7638], ["Sc", 0.3286, 0.5002, 0.936], ["Sc", 0.3675, 0.0448, 0.8911], ["O", 0.8329, 0.1676, 0.6393], ["Zn", 0.9218, 0.5752, 0.7819], ["O", 0.6676, 0.3303, 0.9617], ["Sc", 0.191, 0.334, 0.7195], ["O", 0.03, 0.8472, 0.6923], ["Sc", 0.5713, 0.3584, 0.8797], ["O", 0.6789, 0.3401, 0.6386], ["O", 0.833, 0.1651, 0.9607], ["O", 0.3576, 0.7608, 0.7939], ["O", 0.8293, 0.6622, 0.9597], ["O", 0.9995, 0.1679, 0.9154], ["Sc", 0.6774, 0.5228, 0.6618], ["O", 0.5422, 0.0812, 0.861], ["O", 0.1675, 0.8334, 0.6371], ["Sc", 0.8309, 0.4995, 0.9371], ["O", 0.0098, 0.001, 0.9591], ["O", 0.1797, 0.0031, 0.9114], ["O", 0.8376, 0.832, 0.9163], ["O", 0.68, 0.1756, 0.6911], ["Sc", 0.637, 0.3345, 0.7153], ["Zn", 0.8561, 0.8197, 0.7791], ["Sc", 0.6171, 0.6062, 0.7634], ["O", 0.5335, 0.702, 0.7375], ["Sc", 0.4892, 0.9997, 0.7185], ["O", 0.521, 0.0058, 0.9608], ["O", 0.0568, 0.1342, 0.8476], ["O", 0.1666, 0.3276, 0.6388], ["Sc", 0.4487, 0.2884, 0.7714], ["O", 0.3424, 0.1827, 0.6372], ["O", 0.0564, 0.2735, 0.7993], ["Sc", 0.8361, 0.9917, 0.9361], ["O", 0.6512, 0.6706, 0.6826], ["O", 0.8321, 0.662, 0.6366], ["O", 0.1502, 0.6126, 0.8518], ["Zn", 0.5171, 0.6762, 0.6538], ["O", 0.6638, 0.8289, 0.9595], ["O", 0.2702, 0.4341, 0.8466], ["Sc", 0.6489, 0.4728, 0.8199], ["O", 0.0516, 0.5185, 0.7924], ["Sc", 0.4936, 0.3334, 0.942], ["Sc", 0.9255, 0.6839, 0.7164], ["Zn", 0.1527, 0.655, 0.9419], ["O", 0.993, 0.3185, 0.6865], ["O", 0.7745, 0.0551, 0.8558], ["O", 0.6679, 0.7921, 0.7867], ["Zn", 0.3231, 0.7279, 0.8329], ["O", 0.4837, 0.7568, 0.8532], ["O", 0.6596, 0.0195, 0.7444], ["O", 0.1533, 0.4986, 0.9142], ["O", 0.3269, 0.1835, 0.9621], ["Sc", 0.6758, 0.1935, 0.7721], ["O", 0.3359, 0.6664, 0.638], ["O", 0.3673, 0.8192, 0.7394], ["Zn", 0.4927, 0.1701, 0.6575], ["O", 0.9895, 0.4895, 0.9624], ["O", 0.2854, 0.2699, 0.7456], ["O", 0.9952, 0.6466, 0.9121], ["Sc", 0.5825, 0.9381, 0.8749], ["O", 0.3146, 0.4818, 0.6879], ["O", 0.4909, 0.6577, 0.9122], ["O", 0.4998, 0.4987, 0.6373], ["O", 0.9482, 0.3381, 0.8572], ["O", 0.6588, 0.4904, 0.916], ["O", 0.9744, 0.9967, 0.7911], ["Sc", 0.0232, 0.514, 0.8846], ["Sc", 0.9976, 0.3298, 0.9385], ["Sc", 0.8396, 0.3464, 0.663], ["O", 0.5122, 0.8523, 0.6889], ["Sc", 0.5382, 0.8371, 0.7695], ["O", 0.5215, 0.2022, 0.9135], ["Sc", 0.3592, 0.6623, 0.7125], ["Sc", 0.1648, 0.4997, 0.6619]]}, "definitions": "The barrier for holes is the channel's valence edge less the insulator's, and that for electrons is the insulator's conduction edge less the channel's. By our own rule, the glass's valence edge passes over one filled level for every 20 anions, which in oxides usually puts it 0.2 to 0.7 eV under the highest, and with nitrogen can put it further. Its conduction edge passes over up to as many empty levels that are spread over fewer than ten atoms.", "run_times": ["r²SCAN and HSE06 on the channel's crystal (4 atoms): 11 s on 16 vCPUs (Intel Xeon).", "melt, quench and vibrations of the glass with PET-MAD, 6 runs (108 atoms): 1,320 to 2,812 s each on 4 vCPUs (AMD EPYC, Intel Xeon).", "r²SCAN relaxation of the glass in the DFT code, 6 runs (108 atoms): 147 to 387 s each on 16 vCPUs (AMD EPYC, Intel Xeon).", "levels of the glass in the DFT code, once with HSE06 and twice with dielectric-dependent PBE0, 6 runs (108 atoms): 472 to 803 s each on 16 vCPUs (Intel Xeon).", "melt and quench of the insulator on the channel with PET-MAD, 10 runs (297 atoms): 1,403 to 1,915 s each on 16 vCPUs (AMD EPYC).", "r²SCAN relaxation of the stack in the DFT code, 10 runs (387 atoms): 379 to 889 s each on 16 vCPUs (Intel Xeon)."]}